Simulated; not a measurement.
{"formula": "IrPdGe2", "space_group": "P2_1/m", "property": "Bader charges", "method": {"name": "r²SCAN, with Bader's analysis of the density", "program": "our DFT code", "known_error": "In our tests on over 100 crystals, our DFT code's and VASP's mean charges of an element differed by 0.01 e in the median, and by about 0.3 e at most, in perchlorates, where our DFT code's match a calculation with all the electrons."}, "notes": ["A Bader charge is not an oxidation state: in a salt it's usually smaller, and in an alloy it also counts how the atoms share the space.", "Our own script averages the atoms' charges, and gives any maximum of the density on a bond between two like atoms of a non-metal or metalloid to those atoms.", "Electrons between the atoms, as in an electride, count as an atom's unless the density has a maximum there.", "The values leave out spin–orbit coupling."], "caution": "The crystal's structure or ground state is in some doubt; see the notes after the results.", "values": {"mean_charges_e": {"Ir": -0.71, "Pd": -0.3, "Ge": 0.5}, "mean_basin_volumes_Å3": {"Ir": 18.7, "Pd": 17.0, "Ge": 14.0}}, "structure": {"cell": {"a": 5.572, "b": 3.657, "c": 6.242, "beta": 90.4}, "sites": [["Ir", "2e", 0.0016, 0.25, 0.3001], ["Pd", "2e", 0.5027, 0.25, 0.2], ["Ge", "2e", 0.1745, 0.25, 0.9192], ["Ge", "2e", 0.7045, 0.25, 0.5856]], "relaxed_in": "r²SCAN", "starting_structure": "a calculated one from the Open Quantum Materials Database"}, "ground_state": {"method": "r²SCAN", "program": "our DFT code", "energy_above_hull_meV_per_atom": 0, "magnetic_order": "none"}, "notes_on_the_results": {"notes": ["The remaining notes are on the crystal's structure and ground state.", "Learned potentials relaxed some other structures of this formula and put them higher, and DFT didn't calculate them, so one may still be lower."]}, "run_times": {"this_property": ["Our DFT code, r²SCAN single point with Bader charges (8 atoms, 700 k-points): 13 s on 16 vCPUs (AMD EPYC)."]}}